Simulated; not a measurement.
{"formula": "C13H12O2S2", "space_group": "P-1", "property": "electric field gradients and quadrupole couplings", "method": {"name": "r²SCAN+rVV10", "program": "dft", "known_error": "In our tests on 74 crystals, 83 quadrupole couplings of various elements lay typically 10% from the measured ones, and within 25% four times in five, though small ones can be far off."}, "notes": ["The gradients are for atoms at rest. Vzz is the tensor's principal value of largest size. A coupling is the size of eQVzz/h, for the isotope's tabulated quadrupole moment Q (Stone, IAEA, INDC(NDS)-0833, 2021). A site's number counts its element's sites in the structure's order.", "Our tests had no ²H. Where water or a CH₃, NH₃ or NH₄ group turns, a measured coupling is an average, and can be far smaller.", "The remaining notes are on the crystal's structure and ground state.", "In a crystal of molecules, the gap in r²SCAN+rVV10 was typically 35 to 45% narrower than by G₀W₀ in our tests."], "caution": "Some of these results are doubtful; see the notes after them.", "values": {"sites": {"C1": {"Vzz_1e21_V_per_m2": 2.92, "asymmetry": 0.2}, "C2": {"Vzz_1e21_V_per_m2": 3.29, "asymmetry": 0.11}, "C3": {"Vzz_1e21_V_per_m2": 3.16, "asymmetry": 0.06}, "C4": {"Vzz_1e21_V_per_m2": 3.19, "asymmetry": 0.07}, "C5": {"Vzz_1e21_V_per_m2": -2.37, "asymmetry": 0.44}, "C6": {"Vzz_1e21_V_per_m2": 2.84, "asymmetry": 0.17}, "C7": {"Vzz_1e21_V_per_m2": 2.07, "asymmetry": 0.94}, "C8": {"Vzz_1e21_V_per_m2": 3.27, "asymmetry": 0.04}, "C9": {"Vzz_1e21_V_per_m2": 3.18, "asymmetry": 0.02}, "C10": {"Vzz_1e21_V_per_m2": -2.34, "asymmetry": 0.52}, "C11": {"Vzz_1e21_V_per_m2": 2.95, "asymmetry": 0.16}, "C12": {"Vzz_1e21_V_per_m2": 3.08, "asymmetry": 0.11}, "C13": {"Vzz_1e21_V_per_m2": 2.97, "asymmetry": 0.23}, "H1": {"Vzz_1e21_V_per_m2": 2.76, "asymmetry": 0.07, "isotope": "2H", "quadrupole_coupling_size_MHz": 0.191, "highest_NQR_line_MHz": 0.146}, "H2": {"Vzz_1e21_V_per_m2": 2.75, "asymmetry": 0.07, "isotope": "2H", "quadrupole_coupling_size_MHz": 0.19, "highest_NQR_line_MHz": 0.146}, "H3": {"Vzz_1e21_V_per_m2": 2.74, "asymmetry": 0.04, "isotope": "2H", "quadrupole_coupling_size_MHz": 0.189, "highest_NQR_line_MHz": 0.144}, "H4": {"Vzz_1e21_V_per_m2": 2.86, "asymmetry": 0.04, "isotope": "2H", "quadrupole_coupling_size_MHz": 0.197, "highest_NQR_line_MHz": 0.15}, "H5": {"Vzz_1e21_V_per_m2": 2.86, "asymmetry": 0.04, "isotope": "2H", "quadrupole_coupling_size_MHz": 0.197, "highest_NQR_line_MHz": 0.15}, "H6": {"Vzz_1e21_V_per_m2": 2.85, "asymmetry": 0.05, "isotope": "2H", "quadrupole_coupling_size_MHz": 0.197, "highest_NQR_line_MHz": 0.15}, "H7": {"Vzz_1e21_V_per_m2": 2.86, "asymmetry": 0.05, "isotope": "2H", "quadrupole_coupling_size_MHz": 0.198, "highest_NQR_line_MHz": 0.151}, "H8": {"Vzz_1e21_V_per_m2": 2.84, "asymmetry": 0.04, "isotope": "2H", "quadrupole_coupling_size_MHz": 0.196, "highest_NQR_line_MHz": 0.149}, "H9": {"Vzz_1e21_V_per_m2": 2.85, "asymmetry": 0.05, "isotope": "2H", "quadrupole_coupling_size_MHz": 0.197, "highest_NQR_line_MHz": 0.15}, "H10": {"Vzz_1e21_V_per_m2": 2.56, "asymmetry": 0.03, "isotope": "2H", "quadrupole_coupling_size_MHz": 0.177, "highest_NQR_line_MHz": 0.134}, "H11": {"Vzz_1e21_V_per_m2": 2.87, "asymmetry": 0.06, "isotope": "2H", "quadrupole_coupling_size_MHz": 0.198, "highest_NQR_line_MHz": 0.152}, "H12": {"Vzz_1e21_V_per_m2": 2.68, "asymmetry": 0.09, "isotope": "2H", "quadrupole_coupling_size_MHz": 0.185, "highest_NQR_line_MHz": 0.143}, "O1": {"Vzz_1e21_V_per_m2": 16.1, "asymmetry": 0.27, "Vzz_axis": "towards a neighbouring S", "isotope": "17O", "quadrupole_coupling_size_MHz": 9.98, "highest_NQR_line_MHz": 2.95}, "O2": {"Vzz_1e21_V_per_m2": 16.5, "asymmetry": 0.29, "Vzz_axis": "towards a neighbouring S", "isotope": "17O", "quadrupole_coupling_size_MHz": 10.2, "highest_NQR_line_MHz": 3.01}, "S1": {"Vzz_1e21_V_per_m2": -18.8, "asymmetry": 0.21, "isotope": "33S", "quadrupole_coupling_size_MHz": 31.6, "highest_NQR_line_MHz": 15.9}, "S2": {"Vzz_1e21_V_per_m2": -19.3, "asymmetry": 0.21, "isotope": "33S", "quadrupole_coupling_size_MHz": 32.3, "highest_NQR_line_MHz": 16.3}}}, "structure": {"cell": {"a": 8.16, "b": 8.586, "c": 9.013, "alpha": 109.16, "beta": 100.72, "gamma": 91.17}, "sites": [["C", "2i", 0.0032, 0.1764, 0.4497], ["C", "2i", 0.0219, 0.8059, 0.8578], ["C", "2i", 0.1272, 0.1573, 0.2221], ["C", "2i", 0.1399, 0.1484, 0.3754], ["C", "2i", 0.1449, 0.787, 0.6318], ["C", "2i", 0.1598, 0.7784, 0.7849], ["C", "2i", 0.2534, 0.5542, 0.3909], ["C", "2i", 0.2925, 0.2137, 0.8355], ["C", "2i", 0.299, 0.3637, 0.8071], ["C", "2i", 0.4084, 0.6518, 0.1907], ["C", "2i", 0.4123, 0.8015, 0.1634], ["C", "2i", 0.4366, 0.1317, 0.8503], ["C", "2i", 0.4491, 0.4329, 0.7953], ["H", "2i", 0.011, 0.1712, 0.5695], ["H", "2i", 0.0308, 0.7958, 0.9758], ["H", "2i", 0.1392, 0.5029, 0.4105], ["H", "2i", 0.1859, 0.4266, 0.7967], ["H", "2i", 0.1745, 0.1622, 0.8458], ["H", "2i", 0.2357, 0.1391, 0.1667], ["H", "2i", 0.257, 0.1212, 0.4375], ["H", "2i", 0.2777, 0.7513, 0.8456], ["H", "2i", 0.2987, 0.8638, 0.1542], ["H", "2i", 0.3551, 0.4751, 0.4029], ["H", "2i", 0.4324, 0.0145, 0.871], ["H", "2i", 0.4555, 0.5508, 0.7755], ["O", "2i", 0.0846, 0.6805, 0.182], ["O", "2i", 0.4685, 0.7363, 0.6559], ["S", "2i", 0.2095, 0.5564, 0.1869], ["S", "2i", 0.324, 0.7615, 0.5391]], "relaxed_in": "r²SCAN+rVV10", "starting_structure": "a measured one from the Crystallography Open Database"}, "ground_state": {"method": "r²SCAN+rVV10", "program": "dft", "energy_above_hull_meV_per_atom": 237, "magnetic_order": "none"}, "notes_on_the_results": {"notes": ["By Löwdin's projections, O1's p orbital along the axis of Vzz holds 1.37 electrons, and the two across it 1.80 each on average; O2's p orbital along the axis of Vzz holds 1.37 electrons, and the two across it 1.80 each on average. These counts move charge from anions to cations, so they compare only between sites with like neighbours, and to about 0.03 electron. In our tests such counts followed large changes of a gradient, but not always those of about 10%.", "Where the asymmetry is near 1, Vzz's sign and axis say little.", "The remaining notes are on the crystal's structure and ground state.", "Its volume ends 7% smaller than in the measured structure from which it began. The calculation leaves out thermal and zero-point expansion."]}, "run_times": {"this_property": ["r²SCAN+rVV10 single point with electric field gradients (58 atoms, 96 k-points): 16 s on 16 vCPUs (AMD EPYC).", "r²SCAN+rVV10 single point (58 atoms, 96 k-points): 21 s on 16 vCPUs (AMD EPYC).", "Together these used 9.9 vCPU-minutes."]}}